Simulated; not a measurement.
{"formula": "BaSnSi3O9", "space_group": "P-6c2", "property": "point defect", "of": {"defect": "Si vacancy"}, "method": {"name": "r²SCAN supercell at one k-point, searched from several starting structures in PBEsol, corrected for its size, and set against HSE06's band edges", "program": "VASP 6.6.1, with our DFT code for the band edges and the permittivity, and pydefect 0.10.1 for the correction", "known_error": "This sort of defect wasn't checked systematically, but donors' levels deeper than 0.1 eV were 0.4 eV from measured ones on average, and anion vacancies' 0.6 eV; formation energies were 0.5 eV off for Schottky and Frenkel pairs, nearly all in halides, and a like calculation of neutral oxygen vacancies was 0.8 eV off."}, "notes": ["Charges from +2 to −4 were calculated, in a supercell of 84 atoms whose images lie 9.9 Å apart. There, at one mean-value k-point, away from Γ, VASP relaxed 53 defect structures with PBEsol, and then, with r²SCAN, the best at each charge that the defect held. A relaxation stops, often at its first step in the second functional, once it is predicted to gain under 4 meV more in the first or 8 meV in the second, and that gain is counted. One that runs out of steps may have up to 50 meV left. The size correction (after Kumagai and Oba) uses a static permittivity of 7.2 to 8.1 by axis.", "The remaining notes are on the crystal's structure and ground state.", "The gap in r²SCAN is typically 20 to 30% too narrow, by our tests."], "caution": "Some of these results are doubtful; see the notes after them.", "structure": {"cell": {"a": 6.753, "c": 9.888}, "sites": [["Ba", "2a", 0, 0, 0], ["Sn", "2c", "1/3", "2/3", 0], ["Si", "6k", 0.4479, 0.0503, 0.25], ["O", "6k", 0.4173, 0.2774, 0.25], ["O", "12l", 0.0873, 0.41, 0.1144]], "relaxed_in": "r²SCAN", "starting_structure": "a measured one from the Crystallography Open Database"}, "values": {"host_band_gap_eV": 5.8, "stable_charges": [2, 1, 0, -1, -2, -3, -4], "transition_levels": [{"charges": "+2/+1", "above_valence_band_eV": 1.54, "below_conduction_band_eV": 4.25}, {"charges": "+1/0", "above_valence_band_eV": 1.66, "below_conduction_band_eV": 4.13}, {"charges": "0/-1", "above_valence_band_eV": 2.53, "below_conduction_band_eV": 3.27}, {"charges": "-1/-2", "above_valence_band_eV": 3.09, "below_conduction_band_eV": 2.71}, {"charges": "-2/-3", "above_valence_band_eV": 4.47, "below_conduction_band_eV": 1.33}, {"charges": "-3/-4", "above_valence_band_eV": 4.88, "below_conduction_band_eV": 0.92}], "formation_energy_with_fermi_level_at_valence_band_top_eV": {"+2": 3.05, "+1": 4.6, "0": 6.26, "-1": 8.79, "-2": 11.88, "-3": 16.34, "-4": 21.22}, "formation_energy_with_fermi_level_in_mid_gap_eV": 5.89, "growth_for_these_energies": {"favours_the_defect": "most", "chemical_potentials_from_elements_at_0_K_eV": {"Si": -7.12}, "in_equilibrium_with": ["O₂ gas at 1000 K and 1 bar", "solid SnO₂ from the Materials Project", "solid BaSiO₃ from the Materials Project"]}, "opposite_growth": {"chemical_potentials_from_elements_at_0_K_eV": {"Si": -3.07}, "in_equilibrium_with": ["elemental Sn", "solid SiO₂ from the Materials Project", "solid BaSi₂O₅ from the Materials Project"], "adds_to_formation_energy_eV": 4.06}, "unpaired_electrons": {"+2": 0, "+1": 1, "0": 2, "-1": 1, "-2": 0, "-3": 1, "-4": 0}, "capture_of_a_carrier": {"charge_before": -2, "captures": "hole", "zero_phonon_line_eV": 3.09, "relaxation_energy_eV": 1.39, "mean_phonon_energy_meV": 38, "huang_rhys_factor": 36.4, "classical_barrier_to_nonradiative_capture_eV": 0.51, "emission_peak_if_radiative_eV": 1.69, "emission_width_at_300_K_eV": 0.69}}, "ground_state": {"method": "r²SCAN", "program": "our DFT code", "energy_above_hull_meV_per_atom": 0, "magnetic_order": "none"}, "notes_on_the_results": {"notes": ["Aligned by the mean electrostatic potential, HSE06's valence-band top lies 0.86 eV below r²SCAN's, and its conduction-band bottom 0.29 eV above r²SCAN's, whose gap is 4.65 eV with the supercell's settings. These values leave out spin–orbit coupling, which hardly changes the ground state's gap. Unless it is said below, a deep level stays put while those edges move, so its depth changes by that edge's shift.", "At a charge of −4, one O atom nearby moves 1.1 Å away from the site, and then has 1 Si at 1.59 Å, while 2 other O atoms move 0.7 to 0.8 Å. At a charge of −3, with one unpaired electron and 94% of the atoms' spin on two O, one O atom nearby moves 1.1 Å away from the site, and then has 1 Si at 1.60 Å, while 2 other O atoms move 0.7 Å. At a charge of −2, one O atom nearby moves 1.6 Å, and then has 1 O at 1.47 Å, while one other O atom moves 1.0 Å away from the site. At a charge of −1, with one unpaired electron and 94% of the atoms' spin on two O, one O atom nearby moves 1.5 Å, and then has 1 O at 1.33 Å, while one other O atom moves 1.0 Å away from the site. At a charge of 0, with two unpaired electrons and 72% of the atoms' spin on two O, one O atom nearby moves 1.6 Å, into the empty site, and then has 1 O at 1.30 Å, while one other O atom moves 0.9 Å away from the site.", "At a charge of −2 the defect can capture a hole from the valence-band top, which frees 3.09 eV. The atoms then move, by 5.1 amu^½ Å in mass-weighted distance, and give 1.39 eV to phonons, so the emission peaks at 1.69 eV. Of that relaxation, 0.36 eV is the correction for the cell's size, mostly for the ions' polarisation beyond it. The motion and its forces are only those within the cell. By the forces that set off that motion, the phonons' mean energy is 38 meV, and so the Huang–Rhys factor is 36. That makes the band 0.54 eV wide at half its height in the cold, and 0.69 eV at 300 K. The two states' parabolas cross 0.51 eV up, which is the classical barrier to capture without light. Any error in HSE06's gap passes into these energies. Stiff modes rule the phonons' mean energy, so the Huang–Rhys factor is a lower bound. The hole is taken from its band's edge, though by this method it first traps itself in this crystal, by 0.74 eV, which would lower the zero-phonon line by as much. In our tests in GaN, this method's emission peaks were 0.15 to 0.9 eV too low.", "At a charge of −2 at least one starting structure didn't settle, or rearranged the whole cell, and is left out. At a charge of −2 or above, the vacancy's holes can bond the anions around it in many ways. So further starting structures brought those anions together, or moved one towards the empty site. The most promising new structures, if any, were also relaxed in r²SCAN, and count where it finds them clearly lower. A still lower one isn't ruled out.", "O₂ is taken as no richer than at 1000 K and 1 bar, and all else is at 0 K. With the Fermi level less than 0.49 eV below the conduction-band bottom its energy is below zero, so it would form until it had pushed the Fermi level back.", "The size correction reaches 4.7 eV, so the energy at a charge of −3 and −4 is less sure. The charge +1 is stable by only 0.06 eV, which is within this method's error, so it may not be stable at all. Its structure at a charge of +2 and +1 isn't described here, and may differ by bonds that are broken or made. Each charge's spin was chosen at a k-point that splits degenerate levels, and in PBEsol unless another came close there, so a higher one may be the true one. Only the nearest neighbours are listed, so longer bonds may be left out. HSE06 often makes so wide a gap too narrow, by a few tenths of an eV or, in the widest, by over 2 eV, so levels may lie further from one edge or both than is given, and one just inside the true gap may be missed. The edges' error also passes into the formation energies of charged states, and of those with a shallow or localised carrier."]}, "run_times": {"this_property": ["Our DFT code, r²SCAN single point (28 atoms, 48 k-points): 6 s on 16 vCPUs (AMD EPYC).", "Our DFT code, HSE06 single point with band energies (28 atoms, 18 k-points, bands at 1 k-point): 85 s on 16 vCPUs (AMD EPYC).", "Our DFT code, r²SCAN single point with band energies (28 atoms, 75 k-points, bands at 4 k-points): 21 s on 4 vCPUs (AMD EPYC).", "Our DFT code, r²SCAN DFPT Γ-point phonons, permittivity and Born charges with their ground state (28 atoms, 48 k-points, further k-points of its own for the field's response): 3.0 min on 4 vCPUs (AMD EPYC 9R45).", "pydefect, finite-size charge corrections, 47 runs: 2 to 4 s each on 4 vCPUs, summing to 2.0 min.", "Its runs, timed or not, include those on the perfect crystal, and any on an element, but not those behind its hull of competing phases."]}}